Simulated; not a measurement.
{"molecule": "SiH3(iBu)", "what": "The cross section and rate for the ionisation of isobutylsilane by electrons, with its polarisability, in the gas", "formula": "C4H12Si", "ligands": {"iBu": "isobutyl"}, "about": "Each species is calculated as one molecule in vacuum, in its lowest form found. Molecules are chosen to fill series, and some have never been made.", "series": ["The ions of Si(iBu)X3, in the gas", "The ions of SiH3X, in the gas"], "method": {"structure": "The lowest form found of the neutral, a singlet, from starts that the learned potential OrbMol-v2 proposed. It was relaxed in ωB97X-D3(BJ), in PySCF.", "cross_section": "The binary-encounter-Bethe (BEB) model of Kim and Rudd (Phys. Rev. A 50, 3954), a formula with no fitted constant, on the binding and kinetic energies of Hartree–Fock orbitals from PySCF 2.15.1. Those are in def2-TZVP. The level with the largest share (98%) of the orbital that ωB97X-D3(BJ)'s ion lacks is moved to ωB97M-V's vertical ionisation energy, as is any that lies above that, and the others keep Hartree–Fock's energies, which are often too deep. The rates depend strongly on those levels, so they're rougher than the peak. It's the total over all the ions that a collision gives, but leaves out excitation followed by autoionisation. Orbitals of like energies are listed together. Atoms beyond Ne have that basis uncontracted, and SBKJC core potentials, after Huo and Kim (Chem. Phys. Lett. 319, 576). Ionisation from those cores is left out.", "on_G₀W₀'s_levels": "The same sum, on ωB97X-D3(BJ)'s orbitals in that basis, with their binding energies from PySCF's G₀W₀ (density-fitted, by analytic continuation), and with no level moved. Each estimates a band of the photoelectron spectrum, without spin–orbit coupling, though beyond about 20 eV a real band often breaks up into satellites. Levels that DFT puts deeper than 40 eV only keep DFT's energies, and are marked so. A level's make-up is Löwdin's, in the free atoms' orbitals.", "dipole_and_polarisability": "ωB97M-V without its VV10 term, in PySCF, with all electrons in x2c-TZVPPall and diffuse functions. The polarisability is the electronic part alone, from the dipole in small static fields."}, "checks_against_measurements": ["On 13 measured peak cross sections of main-group molecules (etchants, CO2 and halides of Si, Ga, Ge and Sn), BEB on Hartree–Fock's levels is off by a mean of 1.54 Å² (20.6%), and it misses the limits that were set beforehand (20% in values, 50% in their differences, and 85% of those with the right sign). Its mean signed error is -9.8%, and its largest is 3.71 Å². Its differences between related molecules are 38% off, and 10 of the 11 that are clearly not zero have the right sign. On those 13, BEB on G₀W₀'s levels is off by 22.7%, and misses the limits too. On 7 more (alcohols, oxides of nitrogen and C2H2), which are too few to judge, the two are off by 12.5% and 20.6%, or 16.1% and 19.5% with a rough value for SiMe4.", "The rates, and the cross sections away from the peak, aren't checked.", "On 240 measured photoelectron bands up to 20 eV, of 50 small closed-shell molecules with no metal (matched in order), G₀W₀ is off by a mean of 0.24 eV (1.6%) and at most 1.0 eV, which passes the limit of 3% that was set beforehand. On 58 measured first bands of closed shells, many with heavy atoms, G₀W₀ is off by a mean of 0.15 eV (1.3%) and at most 0.5 eV, which passes the limit of 3% that was set beforehand. Radicals' aren't checked.", "On 16 measured polarisabilities (of hydrides, halides, three metallocenes and OsO4), ωB97M-V is off by a mean of 0.31 Å³ (3.6%), which passes the limit of 6% that was set beforehand, as do its trends. It had no case like this one, so this counts as unchecked."], "vertical_ionisation_energy_eV": {"ωB97M-V": 10.55, "PBE0-D3(BJ)": 10.3, "r²SCAN-D4": 10.13, "B2GP-PLYP-D3(BJ)": 10.51, "CCSD(T)": 10.67}, "Hartree–Fock_orbitals_[binding_eV,kinetic_eV,electrons]": [[11.5, 29.9, 2, "moved to the ionisation energy"], [12.4, 25.1, 4], [12.8, 22.6, 2], [13.2, 24.2, 2], [13.5, 28.9, 2], [14.6, 26.2, 4], [15.6, 25.9, 2], [16.3, 25.3, 2], [17.1, 24.1, 2], [19.0, 13.6, 2], [21.0, 31.5, 2], [25.3, 33.9, 4], [29.5, 34.2, 2], [305.3, 435.9, 8]], "BEB_cross_section_Å²": {"12 eV": 0.178, "15 eV": 1.48, "20 eV": 4.9, "30 eV": 10.0, "50 eV": 14.1, "70 eV": 14.8, "100 eV": 14.3, "200 eV": 11.1, "500 eV": 6.4, "1000 eV": 3.85}, "its_peak": {"eV": 72, "Å²": 14.8}, "BEB_rate_coefficient_for_Maxwellian_electrons_m³_per_s": {"kT = 2 eV": {"value": 2.1e-16, "with_the_methods'_highest_and_lowest_ionisation_energies": [2e-16, 2.4e-16]}, "kT = 3 eV": {"value": 2.2e-15, "with_the_methods'_highest_and_lowest_ionisation_energies": [2.1e-15, 2.3e-15]}, "kT = 5 eV": {"value": 1.7e-14, "with_the_methods'_highest_and_lowest_ionisation_energies": [1.7e-14, 1.7e-14]}, "kT = 10 eV": {"value": 9.7e-14, "with_the_methods'_highest_and_lowest_ionisation_energies": [9.7e-14, 9.9e-14]}}, "on_G₀W₀'s_levels": {"G₀W₀_levels_[binding_eV,kinetic_eV,electrons,make-up]": [[10.9, 30.5, 2, "63% C 2p"], [11.8, 26.9, 4, "47% H 1s, 40% C 2p"], [12.2, 21.3, 2, "52% H 1s, 23% Si 3p"], [12.5, 24.2, 2, "39% H 1s, 38% C 2p"], [12.8, 29.2, 2, "58% C 2p, 36% H 1s"], [13.8, 26.6, 4, "58% C 2p, 36% H 1s"], [14.6, 26.5, 2, "62% C 2p, 28% H 1s"], [15.2, 25.7, 2, "67% C 2p, 26% H 1s"], [15.9, 24.7, 2, "64% C 2p, 27% H 1s"], [17.6, 14.8, 2, "38% H 1s, 32% Si 3s"], [19.0, 31.4, 2, "33% C 2p, 32% H 1s"], [22.3, 34.5, 4, "48% C 2s, 30% H 1s"], [25.5, 34.8, 2, "65% C 2s, 21% H 1s"], [279.4, 435.5, 8, "99% C 1s", "DFT's"]], "BEB_cross_section_Å²": {"12 eV": 0.157, "15 eV": 1.93, "20 eV": 5.85, "30 eV": 11.4, "50 eV": 15.6, "70 eV": 16.3, "100 eV": 15.6, "200 eV": 12.0, "500 eV": 6.88, "1000 eV": 4.13}, "its_peak": {"eV": 69, "Å²": 16.3}, "BEB_rate_coefficient_for_Maxwellian_electrons_m³_per_s": {"kT = 2 eV": 2.6e-16, "kT = 3 eV": 2.6e-15, "kT = 5 eV": 2e-14, "kT = 10 eV": 1.1e-13}, "agreement": "Its first level, at 10.87 eV, is 3% above ωB97M-V's vertical ionisation energy. Its peak is 10% above that on Hartree–Fock's levels, and its rate at kT = 3 eV is 22% above theirs."}, "in_ωB97M-V": {"dipole_moment_D": 0.9, "mean_polarisability_Å³": 11.9}, "atoms_in_ωB97X-D3(BJ)_Å": "Si 0.000 0.000 0.000; H 0.440 -0.346 -1.379; H -1.485 0.108 -0.009; H 0.387 -1.119 0.904; C 2.735 2.870 1.548; C 2.244 1.529 0.994; C 3.116 1.074 -0.180; C 0.756 1.607 0.605; H 3.786 2.808 1.875; H 2.668 3.657 0.777; H 2.130 3.193 2.410; H 2.340 0.775 1.797; H 3.012 1.764 -1.035; H 2.840 0.066 -0.532; H 4.180 1.047 0.104; H 0.612 2.378 -0.174; H 0.164 1.941 1.474", "run_times": ["ωB97X-D3(BJ) relaxations of a neutral species, with its vibrations, and its single points in four functionals and with spin–orbit coupling, and its ions at that structure, its Hartree–Fock orbitals and its dipole in small fields, in PySCF (17 atoms): 464 s on 4 vCPUs (Intel Xeon).", "ωB97X-D3(BJ) single points of a neutral and its cation, with the neutral's Hartree–Fock orbitals and G0W0 levels, in PySCF (17 atoms): 83 s on 4 vCPUs (AMD EPYC)."]}